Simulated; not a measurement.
{"formula": "La2PdAu3Sn4", "space_group": "P-4m2", "property": "relaxed structure and formation energy", "method": {"name": "r²SCAN", "program": "our DFT code", "known_error": "On alloys and other crystals with few anions or none in our tests, it missed measured formation enthalpies by 0.05 eV per atom and volumes by 1.5% on average. Its competing phases and elements may have used any of our builds. Put on one zero, their energies agreed within 0.13 meV per atom in nine of ten, but about one magnetic run in fifty ended in another state."}, "notes": ["A learned potential took the relaxation's first steps, and DFT finished it. No distortion of lower symmetry was looked for, except any that an order of spins or orbitals brings, so the crystal may be unstable against one.", "The values with spin–orbit coupling rest on a further run, with no atom moved. All the others leave it out. In our tests on six compounds, our DFT code and VASP differed by 0.01 eV per atom on average in the coupling's effect on the formation energy.", "The hull is built from a list of measured and predicted phases of these elements, in the same method. Most of those were relaxed by a learned potential and then loosely by DFT, which in a few left the potential's cell as it was.", "In our tests the cohesive energies of 22 transition metals missed by 0.4 eV per atom on average, and a compound carries its elements' errors in proportion.", "The states at the Fermi level are averaged over about 0.1 eV.", "A label such as Au1 counts that element's sites, in the structure's order.", "The formation energy is relative to double hcp La, fcc Pd (ferromagnetic in r²SCAN, unlike the real metal; the moments lower that metal by about 10 meV per Pd atom), fcc Au and grey Sn.", "Our list of phases has no other structure of this formula, so none was compared.", "r²SCAN puts grey tin, the reference for Sn, about 0.1 eV per atom too far below white tin, the metal (against the real difference in Mehl et al., arXiv:2010.07168). So a metal's formation energy can be about 0.1 eV too high for each Sn atom, as our fit to measured intermetallics also finds, with a wide scatter. That changes its energy above the hull only where elemental Sn is a competing phase."], "structure": {"cell": {"a": 4.643, "c": 11.17}, "sites": [["La", "2g", 0, 0.5, 0.2343], ["Pd", "1a", 0, 0, 0], ["Au", "1b", 0.5, 0.5, 0], ["Au", "2g", 0, 0.5, 0.6387], ["Sn", "1c", 0.5, 0.5, 0.5], ["Sn", "1d", 0, 0, 0.5], ["Sn", "2g", 0, 0.5, 0.876]], "relaxed_in": "r²SCAN", "before_relaxation": {"source": "a calculated one from the Alexandria database", "space_group": "P-4m2", "cell": {"a": 4.643, "c": 11.389}, "sites": [["La", "2g", 0, 0.5, 0.2325], ["Pd", "1a", 0, 0, 0], ["Au", "1b", 0.5, 0.5, 0], ["Au", "2g", 0, 0.5, 0.6414], ["Sn", "1c", 0.5, 0.5, 0.5], ["Sn", "1d", 0, 0, 0.5], ["Sn", "2g", 0, 0.5, 0.8751]]}}, "values": {"formation_energy_eV_per_atom": -0.71, "energy_above_hull_meV_per_atom": 20, "cohesive_energy_eV_per_atom": 4.24, "band_gap_eV": 0.0, "states_at_fermi_level_per_eV_per_atom": 0.43, "unenhanced_sommerfeld_coefficient_mJ_per_K2_per_mol_of_atoms": 1.0, "density_g_per_cm3": 10.0, "volume_Å3_per_atom": 24.08, "magnetic_order": "none", "formation_energy_with_spin_orbit_eV_per_atom": -0.723, "band_gap_with_spin_orbit_eV": 0.0, "states_at_fermi_level_with_spin_orbit_per_eV_per_atom": 0.43, "dimensions_of_bonding": 3, "is_polar": false, "nearest_neighbours_Å": {"Au–Sn": 2.65, "Pd–Sn": 2.7, "La–Pd": 3.5}, "neighbours": {"La": "2 Pd at 3.50 Å, 6 Au (2 at 3.50 and 4 at 3.58 Å) and 8 Sn (4 at 3.51 and 4 at 3.77 Å) [1 more Sn at 4.00 Å]", "Pd": "4 Sn at 2.70 Å, 4 Au at 3.28 Å and 4 La at 3.50 Å", "Au1": "4 Sn at 2.70 Å, 4 Pd at 3.28 Å and 4 La at 3.50 Å", "Au2": "5 Sn (1 at 2.65 and 4 at 2.79 Å) and 4 La at 3.58 Å", "Sn1 and Sn2": "4 Au at 2.79 Å, 4 Sn at 3.28 Å and 4 La at 3.77 Å [distorted cuboctahedron]", "Sn3": "3 Au (1 at 2.65 and 2 at 2.70 Å), 2 Pd at 2.70 Å and 4 La at 3.51 Å [1 more La at 4.00 Å]"}, "lowest_mixture_of_other_formulas": [{"formula": "LaAu2Sn2", "space_group": "P2_1/m", "share_of_atoms": 0.5, "formation_energy_eV_per_atom": -0.669, "structure_is_from": "our own calculations"}, {"formula": "LaPdAuSn2", "space_group": "P2_1/m", "share_of_atoms": 0.5, "formation_energy_eV_per_atom": -0.792, "structure_is_from": "OQMD"}], "energy_above_that_mixture_meV_per_atom": 20}, "notes_on_the_results": {"notes": ["No lower state came from starting with parallel or opposed spins."]}, "run_times": {"relaxation_and_ground_state": ["The learned potential PET-MAD, first guess at the structure, which DFT may not use (10 atoms): 14 s on 4 vCPUs (AMD EPYC).", "Our DFT code, r²SCAN single point, 9 runs: from 15 s (10 atoms, 128 k-points, light settings) to 56 s (20 atoms, 64 k-points, spin-polarised, light settings) on 4 vCPUs (AMD EPYC), summing to 4.8 min.", "Our DFT code, r²SCAN single point, 2 runs (20 atoms, 64 k-points, spin-polarised, light settings): 22 to 28 s each on 16 vCPUs (AMD EPYC).", "Our DFT code, r²SCAN relaxation (10 atoms, 192 k-points, 5 steps): 13 s on 16 vCPUs (AMD EPYC).", "Our DFT code, r²SCAN single point with band energies (10 atoms, 196 k-points, bands at 101 k-points): 15 s on 16 vCPUs (AMD EPYC).", "Our DFT code, r²SCAN single point with density of states (10 atoms, 147 k-points, 1,176-point k-mesh for the density of states): 17 s on 16 vCPUs (AMD EPYC).", "Our DFT code, r²SCAN+SOC single point with density of states (10 atoms, 147 k-points, 1,176-point k-mesh for the density of states): 59 s on 16 vCPUs (AMD EPYC).", "Together these used 61 vCPU-minutes."]}}